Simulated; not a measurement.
{"formula": "BaLa4Sb5", "space_group": "Immm", "property": "optical response and colour of a metal", "method": {"name": "r²SCAN+rVV10", "program": "dft", "known_error": "In our tests on 21 metals, its reflectance near 633 nm missed the measured one by 4 percentage points in the median, but by 19 to 28 in copper, TiN and AuAl₂, and in an earlier test by 38 in VN."}, "notes": ["The spectrum is that of independent particles, without local fields or spin–orbit coupling. The free electrons' damping isn't calculated, but taken as 0.1 eV. The transitions between bands are smeared by 0.1 eV, and their lifetimes, which would smooth peaks and dips, are left out.", "A reflectance is a flat surface's at normal incidence, and the colour is that of its mirror reflection in daylight. They and ε are means over polarisations. The film is free-standing and has that mean ε, and the sunlight is AM1.5G. The sphere is far smaller than the wavelength, and a value for a range is a mean over photon energy. The dip is the lowest clear local minimum from 390 to 750 nm, and its place is only rough.", "r²SCAN+rVV10 misplaces the f levels of La, so the transitions from or to them are unreliable.", "The lowest plasmon is taken as the first energy at which ε₁ rises through zero with an ε₂ under 2, or under 5 if that zero is sharp. The strongest peak of energy loss can lie far higher. Over 8 eV ε₁ often grazes zero, so the plasmon can be many eV wide, and another zero could have counted. Its energy hasn't been tested against measurement."], "caution": "The crystal's structure or ground state is in some doubt; see the notes after the results.", "values": {"unscreened_plasma_energy_of_free_electrons_eV": 2.27, "least_unscreened_plasma_energy_over_polarisations_eV": 2.02, "polarisation_of_plasmon_and_onset": "along b", "lowest_plasmon_eV": 12.84, "interband_onset_eV": null, "reflectance_percent": {"450 nm": 34, "550 nm": 29, "633 nm": 30, "650 nm": 30}, "permittivity_at_633_nm": {"ε1": 5.6, "ε2": 7.1}, "dip_in_reflectance": {"wavelength_nm": 540, "reflectance_percent": 29}, "interband_ε2": {"0.5 eV": 12, "0.75 eV": 9.3, "1 eV": 9.6, "1.25 eV": 9.1, "1.5 eV": 8.2, "2 eV": 6.9, "3 eV": 9.4, "5 eV": 8.3}, "colour_CIELAB": {"L*": 61, "a*": 3, "b*": -6, "C*": 7}, "sunlight_absorbed_by_an_opaque_piece_percent": 65, "daylight_through_a_10_nm_film_percent": 51, "width_of_hyperbolic_range_eV": 0.0, "absorption_of_a_small_sphere_in_water_um2_per_um3": {"400 to 700 nm": 12, "700 to 1350 nm": 8.4}, "mean_interband_ε2_from_800_to_2500_nm": 9.3}, "structure": {"cell": {"a": 4.656, "b": 6.621, "c": 23.537}, "sites": [["Ba", "2a", 0, 0, 0], ["La", "4i", 0, 0, 0.2028], ["La", "4i", 0, 0, 0.4001], ["Sb", "2d", 0.5, 0, 0.5], ["Sb", "4j", 0.5, 0, 0.1091], ["Sb", "4j", 0.5, 0, 0.3015]], "relaxed_in": "r²SCAN+rVV10", "starting_structure": "a calculated one from the Alexandria database"}, "ground_state": {"method": "r²SCAN+rVV10", "program": "dft", "energy_above_hull_meV_per_atom": 75, "magnetic_order": "none"}, "notes_on_the_results": {"notes": ["The free electrons' plasma energy is 2.27 eV (2.3 along a, 2.5 along b and 2.0 along c). The plasmon is given for light polarised along b, where the crystal conducts best. That polarisation's ε₁ first rises through zero at 0.69 eV, but with an ε₂ of 9.6 that is too damped to count as a plasmon. The lowest zero that is sharp, or has little loss, is the plasmon at 12.84 eV.", "Up to 8 eV, the mean ε₂ of the transitions between bands has a local peak of 9.7 at 3.2 eV. For light polarised along b, the ε₂ of the transitions between bands is already over 1 at 0.3 eV, the lowest energy that is looked at, so no onset is given. A clear window, in which it stays under 1 just above the plasmon, is looked for only where the plasmon lies under 5 eV.", "The absorption of a small sphere of it in water has no strong, clear peak between 0.5 and 5 eV, but rises to 52 μm² per μm³ by 5 eV. The sphere's plasmon needs ε₁ near −3.5 and a small ε₂.", "From 5.12 eV to 5.48 eV, ε₁ is negative for one polarisation and positive for another, and that is the widest of several such stretches. But to count as hyperbolic it has to be larger in size than ε₂ in both, and no such range is 0.05 eV wide. Within that stretch it comes nearest at 5.43 eV, where ε is 0.10 + 7.7i along a, 0.19 + 7.5i along b and −0.20 + 8.0i along c.", "The remaining notes are on the crystal's structure and ground state.", "Spin–orbit coupling takes the ground state's density of states at the Fermi level from 0.56 to 0.41 per eV per atom. So large a change may come from a sharp peak, and is then unreliable."]}, "run_times": {"this_property": ["r²SCAN+rVV10 single point with independent-particle optics (10 atoms, 160 k-points, 80-point k-mesh for the optics, 214 bands, k·p interpolation between the k-points): 94 s on 4 vCPUs (AMD EPYC)."]}}